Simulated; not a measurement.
{"series": "Selective deposition: Et₂S [diethyl sulfide] on each surface", "what_changes": "the surface", "about": "These values are gathered from the members' own records, and the series may have further members that aren't given here. A pair of members is compared in the methods that have both. The methods disagree on it if two put it in opposite orders, each by more than any stated margin, and it's otherwise too close to tell if one is within that margin. Signs are counted likewise. A percentage is null where the mean size is within the margin. Agreement between methods doesn't show that they're right.", "quantities": [{"quantity": "the whole molecule's adsorption energy, in eV", "methods_and_checks": ["Plane-wave PAW DFT on slabs in the DFT code. Learned potentials proposed the structures, r²SCAN+rVV10 converged them, and any other method is a single point on those. Energies have no zero-point terms. The fastest of the searched reactions is taken for each member, by transition-state theory at 250 °C and 10 Pa, so its sort can change along the series. No rate can exceed the gas's collisions with a site. A star marks what is bound to the surface, and an amorphous face is one small patch, whose sites may not be typical. A product can fall back until its by-product leaves, or until a further step uses it up, which is assumed to take a second. An H atom that splits off an arriving molecule on a metal is assumed not to return. This method's transition states missed our check against measurements: r²SCAN+rVV10 put 18 of 19, mostly of small molecules on silicon and metals, lower against the gas than experiments do, and was off by 0.38 eV on average (76% of their mean size, or 3.7 decades in a rate at 250 °C), and rev-vdW-DF2 by 0.30 eV (59%). A second check judged r²SCAN+rVV10's mean errors by pass marks that we fixed beforehand. Its measurements are mostly of small molecules, and its desorptions mostly of weakly bound ones, near 200 K. The 55 free-energy barriers to desorption from metals were 22% off, mostly too high, which passes, but is no better than guessing one value for all (rev-vdW-DF2 was 30% off, mostly too low, and misses). Without Au and Ag r²SCAN+rVV10's error is 32%, which would miss. The 31 on bare oxides and graphite were 18% off, which passes (rev-vdW-DF2 was 29% off, and misses). The 20 prefactors of desorption were 1.5 decades off, mostly too high, which only just passes, but is no better than guessing one value for all. The 16 free-energy barriers to a first reaction on metals were 26% off, mostly too low, which misses (rev-vdW-DF2 was 26% off, mostly too low, and misses). The 14 free-energy barriers to a layer's decomposition on metals were 51% off, mostly too high, which misses, and is no better than guessing one value for all (rev-vdW-DF2 was 50% off, and misses). The worst was four times too high, in a perfect layer that left its fragments no free site, and 3 more layers gave no value. The 10 chances that a precursor reacts at a collision were 4.2 decades off, too high in 8, which misses, and is no better than guessing one value for all (rev-vdW-DF2 was 4.0 decades off, too high in 8, and misses). About half of those references are our estimates from the dose that saturates a face, whereas the calculation is for its best site. The 12 chances that H₂ or CH₄ reacts at a collision with a metal were 1.6 decades off, too high in 12, which passes (rev-vdW-DF2 was 1.0 decades off, too high in 10, and passes). The 43 full layers' densities were 27% off, which misses. On metals the outcome was right for 42 of 43 molecules that react on heating, and 18 of 27 that leave whole, which misses. Another 5 of its slowest cases hadn't ended. No rate was checked for a precursor of Mo, Ru or Hf, on a native oxide, or for any precursor on a layer. These are calculated steps on ideal slabs, and no forecast of whether or where a film grows, even where the methods agree. A rule that we built on such steps called 22 of 50 published cases of selective deposition rightly (44%), where always saying “no selectivity” gets 25."], "members": [{"member": "amorphous HfO₂ with 6.7 OH per nm²", "r²SCAN+rVV10": -1.21, "rev-vdW-DF2": -1.04, "optB88-vdW": -1.27, "HSE06-D3(BJ)": -1.37, "ωB97M-V": -1.28}, {"member": "amorphous SiO₂ with 4.1 OH per nm²", "r²SCAN+rVV10": -0.97, "rev-vdW-DF2": -0.97, "optB88-vdW": -1.18, "HSE06-D3(BJ)": -1.1, "ωB97M-V": -0.96}, {"member": "amorphous Si₃N₄ with 4.3 NH₂ and 4.3 NH per nm²", "r²SCAN+rVV10": -0.66, "rev-vdW-DF2": -0.59, "optB88-vdW": -0.77, "HSE06-D3(BJ)": -0.75, "ωB97M-V": -0.71}, {"member": "bare Cu(111)", "r²SCAN+rVV10": -1.26, "rev-vdW-DF2": -0.95, "optB88-vdW": -0.98}, {"member": "bare Mo(110)", "r²SCAN+rVV10": -2.35, "rev-vdW-DF2": -2.13, "optB88-vdW": -2.1}, {"member": "bare Ru(0001)", "r²SCAN+rVV10": -2.42, "rev-vdW-DF2": -2.12, "optB88-vdW": -2.05}, {"member": "bare TiN(100)", "r²SCAN+rVV10": -1.07, "rev-vdW-DF2": -0.94, "optB88-vdW": -1.06}, {"member": "bare W(110)", "r²SCAN+rVV10": -2.49, "rev-vdW-DF2": -2.16, "optB88-vdW": -2.11}, {"member": "methylated amorphous SiO₂ (a model of SiOCH), with 2.8 Si–CH₃ and 1.4 OH per nm²", "r²SCAN+rVV10": -0.73, "rev-vdW-DF2": -0.71, "optB88-vdW": -0.94, "HSE06-D3(BJ)": -0.81, "ωB97M-V": -0.75}], "agreement": {"margin": 0.03, "all methods": {"on_each_member's_sign": {"agree": 9, "disagree": 0}, "on_each_pair's_order": {"agree": 30, "disagree": 5, "too_close_to_tell": 1}}, "rev-vdW-DF2 against r²SCAN+rVV10": {"on_each_member's_sign": {"agree": 9, "disagree": 0}, "on_each_pair's_order": {"agree": 30, "disagree": 1, "too_close_to_tell": 5}, "mean_difference": 0.172, "mean_absolute_difference_as_percent_of_the_mean_size": 11.8, "mean_absolute_difference_in_changes_between_members_as_percent_of_their_mean_size": 17.9}, "optB88-vdW against r²SCAN+rVV10": {"on_each_member's_sign": {"agree": 9, "disagree": 0}, "on_each_pair's_order": {"agree": 30, "disagree": 5, "too_close_to_tell": 1}, "mean_difference": 0.0778, "mean_absolute_difference_as_percent_of_the_mean_size": 14.3, "mean_absolute_difference_in_changes_between_members_as_percent_of_their_mean_size": 33.8}, "HSE06-D3(BJ) against r²SCAN+rVV10": {"on_each_member's_sign": {"agree": 4, "disagree": 0}, "on_each_pair's_order": {"agree": 6, "disagree": 0}, "mean_difference": -0.115, "mean_absolute_difference_as_percent_of_the_mean_size": 12.9, "mean_absolute_difference_in_changes_between_members_as_percent_of_their_mean_size": 14.8}, "ωB97M-V against r²SCAN+rVV10": {"on_each_member's_sign": {"agree": 4, "disagree": 0}, "on_each_pair's_order": {"agree": 6, "disagree": 0}, "mean_difference": -0.0325, "mean_absolute_difference_as_percent_of_the_mean_size": 4.2, "mean_absolute_difference_in_changes_between_members_as_percent_of_their_mean_size": 14.3}}}, {"quantity": "the energy of the fastest reaction's top, from the reactants, in eV", "methods_and_checks": ["Plane-wave PAW DFT on slabs in the DFT code. Learned potentials proposed the structures, r²SCAN+rVV10 converged them, and any other method is a single point on those. Energies have no zero-point terms. The fastest of the searched reactions is taken for each member, by transition-state theory at 250 °C and 10 Pa, so its sort can change along the series. No rate can exceed the gas's collisions with a site. A star marks what is bound to the surface, and an amorphous face is one small patch, whose sites may not be typical. A product can fall back until its by-product leaves, or until a further step uses it up, which is assumed to take a second. An H atom that splits off an arriving molecule on a metal is assumed not to return. This method's transition states missed our check against measurements: r²SCAN+rVV10 put 18 of 19, mostly of small molecules on silicon and metals, lower against the gas than experiments do, and was off by 0.38 eV on average (76% of their mean size, or 3.7 decades in a rate at 250 °C), and rev-vdW-DF2 by 0.30 eV (59%). A second check judged r²SCAN+rVV10's mean errors by pass marks that we fixed beforehand. Its measurements are mostly of small molecules, and its desorptions mostly of weakly bound ones, near 200 K. The 55 free-energy barriers to desorption from metals were 22% off, mostly too high, which passes, but is no better than guessing one value for all (rev-vdW-DF2 was 30% off, mostly too low, and misses). Without Au and Ag r²SCAN+rVV10's error is 32%, which would miss. The 31 on bare oxides and graphite were 18% off, which passes (rev-vdW-DF2 was 29% off, and misses). The 20 prefactors of desorption were 1.5 decades off, mostly too high, which only just passes, but is no better than guessing one value for all. The 16 free-energy barriers to a first reaction on metals were 26% off, mostly too low, which misses (rev-vdW-DF2 was 26% off, mostly too low, and misses). The 14 free-energy barriers to a layer's decomposition on metals were 51% off, mostly too high, which misses, and is no better than guessing one value for all (rev-vdW-DF2 was 50% off, and misses). The worst was four times too high, in a perfect layer that left its fragments no free site, and 3 more layers gave no value. The 10 chances that a precursor reacts at a collision were 4.2 decades off, too high in 8, which misses, and is no better than guessing one value for all (rev-vdW-DF2 was 4.0 decades off, too high in 8, and misses). About half of those references are our estimates from the dose that saturates a face, whereas the calculation is for its best site. The 12 chances that H₂ or CH₄ reacts at a collision with a metal were 1.6 decades off, too high in 12, which passes (rev-vdW-DF2 was 1.0 decades off, too high in 10, and passes). The 43 full layers' densities were 27% off, which misses. On metals the outcome was right for 42 of 43 molecules that react on heating, and 18 of 27 that leave whole, which misses. Another 5 of its slowest cases hadn't ended. No rate was checked for a precursor of Mo, Ru or Hf, on a native oxide, or for any precursor on a layer. These are calculated steps on ideal slabs, and no forecast of whether or where a film grows, even where the methods agree. A rule that we built on such steps called 22 of 50 published cases of selective deposition rightly (44%), where always saying “no selectivity” gets 25."], "members": [{"member": "bare Cu(111)", "note": "Et₂S → C₄H₉S* + H*, by C–H scission.", "r²SCAN+rVV10": 0.12, "rev-vdW-DF2": 0.48, "optB88-vdW": 0.55}, {"member": "bare Mo(110)", "note": "Et₂S → C₄H₉S* + H*, by C–H scission.", "r²SCAN+rVV10": -1.73, "rev-vdW-DF2": -1.51, "optB88-vdW": -1.4}, {"member": "bare Ru(0001)", "note": "Et₂S → C₄H₉S* + H*, by C–H scission.", "r²SCAN+rVV10": -1.91, "rev-vdW-DF2": -1.6, "optB88-vdW": -1.43}, {"member": "bare TiN(100)", "note": "Et₂S → C₂H₅S* + C₂H₅*.", "r²SCAN+rVV10": 0.01, "rev-vdW-DF2": 0.22, "optB88-vdW": 0.04}, {"member": "bare W(110)", "note": "Et₂S → C₄H₉S* + H*, by C–H scission.", "r²SCAN+rVV10": -1.87, "rev-vdW-DF2": -1.52, "optB88-vdW": -1.37}], "agreement": {"margin": 0.03, "all methods": {"on_each_member's_sign": {"agree": 4, "disagree": 0, "too_close_to_tell": 1}, "on_each_pair's_order": {"agree": 8, "disagree": 0, "too_close_to_tell": 2}}, "rev-vdW-DF2 against r²SCAN+rVV10": {"on_each_member's_sign": {"agree": 4, "disagree": 0, "too_close_to_tell": 1}, "on_each_pair's_order": {"agree": 9, "disagree": 0, "too_close_to_tell": 1}, "mean_difference": 0.29, "mean_absolute_difference_as_percent_of_the_mean_size": 25.7, "mean_absolute_difference_in_changes_between_members_as_percent_of_their_mean_size": 7.2}, "optB88-vdW against r²SCAN+rVV10": {"on_each_member's_sign": {"agree": 4, "disagree": 0, "too_close_to_tell": 1}, "on_each_pair's_order": {"agree": 8, "disagree": 0, "too_close_to_tell": 2}, "mean_difference": 0.354, "mean_absolute_difference_as_percent_of_the_mean_size": 31.4, "mean_absolute_difference_in_changes_between_members_as_percent_of_their_mean_size": 18.4}}}, {"quantity": "the fastest reaction's barrier from the bound molecule, in eV", "methods_and_checks": ["Plane-wave PAW DFT on slabs in the DFT code. Learned potentials proposed the structures, r²SCAN+rVV10 converged them, and any other method is a single point on those. Energies have no zero-point terms. The fastest of the searched reactions is taken for each member, by transition-state theory at 250 °C and 10 Pa, so its sort can change along the series. No rate can exceed the gas's collisions with a site. A star marks what is bound to the surface, and an amorphous face is one small patch, whose sites may not be typical. A product can fall back until its by-product leaves, or until a further step uses it up, which is assumed to take a second. An H atom that splits off an arriving molecule on a metal is assumed not to return. This method's transition states missed our check against measurements: r²SCAN+rVV10 put 18 of 19, mostly of small molecules on silicon and metals, lower against the gas than experiments do, and was off by 0.38 eV on average (76% of their mean size, or 3.7 decades in a rate at 250 °C), and rev-vdW-DF2 by 0.30 eV (59%). A second check judged r²SCAN+rVV10's mean errors by pass marks that we fixed beforehand. Its measurements are mostly of small molecules, and its desorptions mostly of weakly bound ones, near 200 K. The 55 free-energy barriers to desorption from metals were 22% off, mostly too high, which passes, but is no better than guessing one value for all (rev-vdW-DF2 was 30% off, mostly too low, and misses). Without Au and Ag r²SCAN+rVV10's error is 32%, which would miss. The 31 on bare oxides and graphite were 18% off, which passes (rev-vdW-DF2 was 29% off, and misses). The 20 prefactors of desorption were 1.5 decades off, mostly too high, which only just passes, but is no better than guessing one value for all. The 16 free-energy barriers to a first reaction on metals were 26% off, mostly too low, which misses (rev-vdW-DF2 was 26% off, mostly too low, and misses). The 14 free-energy barriers to a layer's decomposition on metals were 51% off, mostly too high, which misses, and is no better than guessing one value for all (rev-vdW-DF2 was 50% off, and misses). The worst was four times too high, in a perfect layer that left its fragments no free site, and 3 more layers gave no value. The 10 chances that a precursor reacts at a collision were 4.2 decades off, too high in 8, which misses, and is no better than guessing one value for all (rev-vdW-DF2 was 4.0 decades off, too high in 8, and misses). About half of those references are our estimates from the dose that saturates a face, whereas the calculation is for its best site. The 12 chances that H₂ or CH₄ reacts at a collision with a metal were 1.6 decades off, too high in 12, which passes (rev-vdW-DF2 was 1.0 decades off, too high in 10, and passes). The 43 full layers' densities were 27% off, which misses. On metals the outcome was right for 42 of 43 molecules that react on heating, and 18 of 27 that leave whole, which misses. Another 5 of its slowest cases hadn't ended. No rate was checked for a precursor of Mo, Ru or Hf, on a native oxide, or for any precursor on a layer. These are calculated steps on ideal slabs, and no forecast of whether or where a film grows, even where the methods agree. A rule that we built on such steps called 22 of 50 published cases of selective deposition rightly (44%), where always saying “no selectivity” gets 25."], "members": [{"member": "bare Cu(111)", "note": "Et₂S → C₄H₉S* + H*, by C–H scission.", "r²SCAN+rVV10": 1.38, "rev-vdW-DF2": 1.44, "optB88-vdW": 1.53}, {"member": "bare Mo(110)", "note": "Et₂S → C₄H₉S* + H*, by C–H scission.", "r²SCAN+rVV10": 0.62, "rev-vdW-DF2": 0.61, "optB88-vdW": 0.7}, {"member": "bare Ru(0001)", "note": "Et₂S → C₄H₉S* + H*, by C–H scission.", "r²SCAN+rVV10": 0.51, "rev-vdW-DF2": 0.52, "optB88-vdW": 0.63}, {"member": "bare TiN(100)", "note": "Et₂S → C₂H₅S* + C₂H₅*.", "r²SCAN+rVV10": 1.08, "rev-vdW-DF2": 1.16, "optB88-vdW": 1.1}, {"member": "bare W(110)", "note": "Et₂S → C₄H₉S* + H*, by C–H scission.", "r²SCAN+rVV10": 0.62, "rev-vdW-DF2": 0.64, "optB88-vdW": 0.74}], "agreement": {"margin": 0.03, "all methods": {"on_each_member's_sign": {"agree": 5, "disagree": 0}, "on_each_pair's_order": {"agree": 9, "disagree": 0, "too_close_to_tell": 1}}, "rev-vdW-DF2 against r²SCAN+rVV10": {"on_each_member's_sign": {"agree": 5, "disagree": 0}, "on_each_pair's_order": {"agree": 9, "disagree": 0, "too_close_to_tell": 1}, "mean_difference": 0.032, "mean_absolute_difference_as_percent_of_the_mean_size": 4.3, "mean_absolute_difference_in_changes_between_members_as_percent_of_their_mean_size": 10.5}, "optB88-vdW against r²SCAN+rVV10": {"on_each_member's_sign": {"agree": 5, "disagree": 0}, "on_each_pair's_order": {"agree": 9, "disagree": 0, "too_close_to_tell": 1}, "mean_difference": 0.098, "mean_absolute_difference_as_percent_of_the_mean_size": 11.6, "mean_absolute_difference_in_changes_between_members_as_percent_of_their_mean_size": 13.6}}}, {"quantity": "the fastest reaction's effective free-energy barrier G at 250 °C and 10 Pa, in eV, such that its rate for a site is (kT/h) exp(−G/kT)", "methods_and_checks": ["Plane-wave PAW DFT on slabs in the DFT code. Learned potentials proposed the structures, r²SCAN+rVV10 converged them, and any other method is a single point on those. Energies have no zero-point terms. The fastest of the searched reactions is taken for each member, by transition-state theory at 250 °C and 10 Pa, so its sort can change along the series. No rate can exceed the gas's collisions with a site. A star marks what is bound to the surface, and an amorphous face is one small patch, whose sites may not be typical. A product can fall back until its by-product leaves, or until a further step uses it up, which is assumed to take a second. An H atom that splits off an arriving molecule on a metal is assumed not to return. This method's transition states missed our check against measurements: r²SCAN+rVV10 put 18 of 19, mostly of small molecules on silicon and metals, lower against the gas than experiments do, and was off by 0.38 eV on average (76% of their mean size, or 3.7 decades in a rate at 250 °C), and rev-vdW-DF2 by 0.30 eV (59%). A second check judged r²SCAN+rVV10's mean errors by pass marks that we fixed beforehand. Its measurements are mostly of small molecules, and its desorptions mostly of weakly bound ones, near 200 K. The 55 free-energy barriers to desorption from metals were 22% off, mostly too high, which passes, but is no better than guessing one value for all (rev-vdW-DF2 was 30% off, mostly too low, and misses). Without Au and Ag r²SCAN+rVV10's error is 32%, which would miss. The 31 on bare oxides and graphite were 18% off, which passes (rev-vdW-DF2 was 29% off, and misses). The 20 prefactors of desorption were 1.5 decades off, mostly too high, which only just passes, but is no better than guessing one value for all. The 16 free-energy barriers to a first reaction on metals were 26% off, mostly too low, which misses (rev-vdW-DF2 was 26% off, mostly too low, and misses). The 14 free-energy barriers to a layer's decomposition on metals were 51% off, mostly too high, which misses, and is no better than guessing one value for all (rev-vdW-DF2 was 50% off, and misses). The worst was four times too high, in a perfect layer that left its fragments no free site, and 3 more layers gave no value. The 10 chances that a precursor reacts at a collision were 4.2 decades off, too high in 8, which misses, and is no better than guessing one value for all (rev-vdW-DF2 was 4.0 decades off, too high in 8, and misses). About half of those references are our estimates from the dose that saturates a face, whereas the calculation is for its best site. The 12 chances that H₂ or CH₄ reacts at a collision with a metal were 1.6 decades off, too high in 12, which passes (rev-vdW-DF2 was 1.0 decades off, too high in 10, and passes). The 43 full layers' densities were 27% off, which misses. On metals the outcome was right for 42 of 43 molecules that react on heating, and 18 of 27 that leave whole, which misses. Another 5 of its slowest cases hadn't ended. No rate was checked for a precursor of Mo, Ru or Hf, on a native oxide, or for any precursor on a layer. These are calculated steps on ideal slabs, and no forecast of whether or where a film grows, even where the methods agree. A rule that we built on such steps called 22 of 50 published cases of selective deposition rightly (44%), where always saying “no selectivity” gets 25."], "members": [{"member": "bare Cu(111)", "note": "Et₂S → C₄H₉S* + H*, by C–H scission. In r²SCAN+rVV10 that rate is 10^0.2 s⁻¹. By r²SCAN+rVV10 at 250 °C its H could return within a second, so its rate holds only if that H is carried off.", "r²SCAN+rVV10": 1.33, "rev-vdW-DF2": 1.69, "optB88-vdW": 1.77}, {"member": "bare Mo(110)", "note": "Et₂S → C₄H₉S* + H*, by C–H scission. In r²SCAN+rVV10 that rate is 10^4.4 s⁻¹. Even unreacted, the molecule stays bound for over a second.", "r²SCAN+rVV10": 0.9, "rev-vdW-DF2": 0.9, "optB88-vdW": 0.9}, {"member": "bare Ru(0001)", "note": "Et₂S → C₄H₉S* + H*, by C–H scission. In r²SCAN+rVV10 that rate is 10^4.4 s⁻¹. Even unreacted, the molecule stays bound for over a second.", "r²SCAN+rVV10": 0.9, "rev-vdW-DF2": 0.9, "optB88-vdW": 0.9}, {"member": "bare TiN(100)", "note": "Et₂S → C₂H₅S* + C₂H₅*. In r²SCAN+rVV10 that rate is 10^1.5 s⁻¹.", "r²SCAN+rVV10": 1.2, "rev-vdW-DF2": 1.44, "optB88-vdW": 1.23}, {"member": "bare W(110)", "note": "Et₂S → C₄H₉S* + H*, by C–H scission. In r²SCAN+rVV10 that rate is 10^4.4 s⁻¹. Even unreacted, the molecule stays bound for over a second.", "r²SCAN+rVV10": 0.9, "rev-vdW-DF2": 0.9, "optB88-vdW": 0.9}], "agreement": {"margin": 0.05, "all methods": {"on_each_member's_sign": {"agree": 5, "disagree": 0}, "on_each_pair's_order": {"agree": 7, "disagree": 0, "too_close_to_tell": 3}}, "rev-vdW-DF2 against r²SCAN+rVV10": {"on_each_member's_sign": {"agree": 5, "disagree": 0}, "on_each_pair's_order": {"agree": 7, "disagree": 0, "too_close_to_tell": 3}, "mean_difference": 0.12, "mean_absolute_difference_as_percent_of_the_mean_size": 11.5, "mean_absolute_difference_in_changes_between_members_as_percent_of_their_mean_size": 82.8}, "optB88-vdW against r²SCAN+rVV10": {"on_each_member's_sign": {"agree": 5, "disagree": 0}, "on_each_pair's_order": {"agree": 7, "disagree": 0, "too_close_to_tell": 3}, "mean_difference": 0.094, "mean_absolute_difference_as_percent_of_the_mean_size": 9.0, "mean_absolute_difference_in_changes_between_members_as_percent_of_their_mean_size": 78.4}}}]}